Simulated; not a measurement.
{"title": "A matched pair for the selective deposition of Mo: MoCl₅, with BuSH as the inhibitor, on Mo(110) and on fluorinated Si₃N₄", "precursor": "MoCl₅ [molybdenum pentachloride]", "inhibitor": "BuSH [butanethiol]", "co-reactant": "H₂ [hydrogen]", "series": ["Selective deposition: MoCl₅ [molybdenum pentachloride], after BuSH [butanethiol], on two surfaces. The first is bare Mo(110), and the second is each member in turn"], "method": "Plane-wave PAW DFT, on periodic slabs. Learned potentials quenched any glass and proposed the poses and paths, and r²SCAN+rVV10 refined the lowest, so it gives the structures, bond lengths and charges. The other functionals' energies are single points on those structures, with hybrids only where the slab has a gap. A lower pose or path may exist, and only a few sorts of first reaction were searched. On a layer those were up to three sorts at what is left of the surface, and one attack on the inhibitor.", "known_errors": "Such calculations failed our test of whether they predict a measured selectivity. A kinetic rule, which we fixed beforehand, turned their energies into a call of growth on one surface, on the other, or with no selectivity. It was right for 22 of 50 published cases (44%), where always saying “no selectivity” is right for 25. Of the 25 selective cases it got 6 and had 3 backwards, and it called 9 of the other 25 selective. Where all the functionals agreed it was right for 19 of 38. On 24 further cases it got 11, as does that same guess. This tests the slabs, the energies and that rule together, and says nothing of any one energy's accuracy. The simpler comparisons of rates that are given here weren't tested themselves, and neither they nor the methods' agreement should be read as a forecast of whether or where a film grows. Each surface is one small, ideal patch, which is taken to stay as it is. A rate is that of the most reactive site that was found, however scarce, so a face with few such sites can seem as reactive as one with many. Steps, grain boundaries, dirt, later reactions, the precursor's decomposition in the gas and the growth of nuclei are left out, so a ratio of first steps' rates isn't a film's selectivity. This method's transition states missed our check against measurements: r²SCAN+rVV10 put 18 of 19, mostly of small molecules on silicon and metals, lower against the gas than experiments do, and was off by 0.38 eV on average (76% of their mean size, or 3.7 decades in a rate at 250 °C), and rev-vdW-DF2 by 0.30 eV (59%). A second check judged r²SCAN+rVV10's mean errors by pass marks that we fixed beforehand. Its measurements are mostly of small molecules, and its desorptions mostly of weakly bound ones, near 200 K. The 55 free-energy barriers to desorption from metals were 22% off, mostly too high, which passes, but is no better than guessing one value for all (rev-vdW-DF2 was 30% off, mostly too low, and misses). Without Au and Ag r²SCAN+rVV10's error is 32%, which would miss. The 31 on bare oxides and graphite were 18% off, which passes (rev-vdW-DF2 was 29% off, and misses). The 20 prefactors of desorption were 1.5 decades off, mostly too high, which only just passes, but is no better than guessing one value for all. The 16 free-energy barriers to a first reaction on metals were 26% off, mostly too low, which misses (rev-vdW-DF2 was 26% off, mostly too low, and misses). The 14 free-energy barriers to a layer's decomposition on metals were 51% off, mostly too high, which misses, and is no better than guessing one value for all (rev-vdW-DF2 was 50% off, and misses). The worst was four times too high, in a perfect layer that left its fragments no free site, and 3 more layers gave no value. The 10 chances that a precursor reacts at a collision were 4.2 decades off, too high in 8, which misses, and is no better than guessing one value for all (rev-vdW-DF2 was 4.0 decades off, too high in 8, and misses). About half of those references are our estimates from the dose that saturates a face, whereas the calculation is for its best site. The 12 chances that H₂ or CH₄ reacts at a collision with a metal were 1.6 decades off, too high in 12, which passes (rev-vdW-DF2 was 1.0 decades off, too high in 10, and passes). The 43 full layers' densities were 27% off, which misses. On metals the outcome was right for 42 of 43 molecules that react on heating, and 18 of 27 that leave whole, which misses. Another 5 of its slowest cases hadn't ended. No rate was checked for a precursor of Mo, Ru or Hf, on a native oxide, or for any precursor on a layer. The fluorinated Si₃N₄ slab isn't in its lowest form. The values here count from the slab as it was prepared, unless they say otherwise.", "definitions": "Energies are electronic ones, in eV, with no zero-point term. A binding energy, a top and a reaction energy count from the surface and the molecule apart, and are negative where they lie lower. A reaction's top is its highest saddle, or what stands in for one, and its products may lie higher still. Its barrier is that top above the whole molecule's bound state, as it's given. No barrier was searched between that state and the gas or a path's start, so the desorption barrier is taken as the binding's size. A reaction's values are those of the site where its path was followed, and its product may lie lower at another. A table of the fastest reaction's rates takes each method's own fastest at each temperature. But on a layer each reaction's way in from the gas was followed too, and gives the top where it's the harder step. A layer's loss counts from the intact layer, with any co-reactant apart. It's that of one of the better-held molecules, so a weaker one may go sooner, and the last ones later. A method that has no value for it is given r²SCAN+rVV10's in the fates. Those and the uptakes are a freshly dosed layer's, before any co-reactant. A star marks what is bound to the surface, and ·H a molecule or ligand that has taken up a hydrogen.", "rates": {"about": "Rates are by transition-state theory, from each named method's energies on r²SCAN+rVV10's structures, with a value for each temperature. The spread is the range of the methods' logarithms. rev-vdW-DF2 and optB88-vdW are close kin, so their agreement shows little. Gases are ideal, with their translation, rigid rotation, symmetry number and spin. Calculated vibrations are r²SCAN+rVV10's harmonic ones, of the whole molecule and of the surface's light atoms that it engages. A small imaginary one counts as real, and any under 50 cm⁻¹ is raised to that. Vibrations from the clean face are r²SCAN+rVV10's harmonic ones for the same sort of state without the inhibitor, so they leave out any entropy that crowding takes. Estimated vibrations come from a rule of ours, which turns a gas's rigid motions into soft vibrations and is fitted to calculated ones, so their prefactors are only typical ones. On 919 calculated states, most of them outside that fit, it misses the free energy's thermal part by 12% on average (about 13-fold in a rate at 280 °C), and by far more with bulky ligands, so it's shifted to match a like calculated state where there is one. Every site is taken to cover 0.2 nm², to match the calculated one, to ignore its neighbours and to trap each molecule that strikes it while it's empty. Desorption follows from that by detailed balance. “At once” marks a constant over kT/h, about 10¹³ s⁻¹, where this theory fails and no spread is given. A reaction's rate is how fast an unreacted site is converted for good, if that were its only reaction. A product can fall back until its by-product leaves, or until a further step uses it up, which is assumed to take a second. Only the time that a site spends unreacted is counted, unless a reaction's note says otherwise, so a rate can exceed that step's. A reaction with no barrier, whose product lies below the bound molecule, is taken straight from the gas, with no wait as that molecule, so its rate is an upper limit. A layer's group that leaves as a molecule counts as lost only once it's in the gas. An H atom that splits off an arriving molecule on a metal is assumed not to return. The rate includes the wait for a molecule, so it can't exceed the collisions, and methods that all reach that limit may still differ on the barrier. Tunnelling, other conformers and a weakly bound molecule's free gliding are left out, so the spread isn't the whole error. These are single steps on an ideal face, and not rates of growth.", "celsius": [250, 400, 550], "pressures_Pa": {"precursor": 10, "inhibitor": 100, "co-reactant": 100}}, "surfaces": {"Mo(110)": {"is": "bare Mo(110)", "work_function_eV": {"r²SCAN+rVV10": 4.74}}, "fluorinated Si₃N₄": {"is": "amorphous Si₃N₄ with 4.3 F and 4.3 NH per nm²", "note": "This is one patch of 1.2 nm² of one glass, whose sites differ from each other and from other patches'. Its top has tetrahedra that share an edge, which may be unusually reactive.", "slab's_band_edges_from_the_vacuum_eV": {"r²SCAN+rVV10": {"highest_filled": -6.24, "lowest_empty": -2.17}, "HSE06-D3(BJ)": {"highest_filled": -6.92, "lowest_empty": -1.94}}}}, "precursor_on_the_clean_surfaces": {"Mo(110)": {"cell": "1.12 nm², 64 atoms before the gas, 3×3 k-points and 510 eV", "doubts": ["Some of these results are doubtful; see the notes after them."], "whole_molecule": {"held_by": "4 bonds between its Mo and the face's Mo and 8 bonds between its Cl and the face's Mo", "shortest_distances_Å": {"its Mo to the face's Mo": 2.58, "its Cl to the face's Mo": 2.41}, "its_most_stretched_bond": "Mo–Cl, by 16%", "bader_charge_of_the_bound_molecule_e": -1.8, "binding_energy_eV": {"r²SCAN+rVV10": -6.78, "rev-vdW-DF2": -6.31, "optB88-vdW": -6.23, "spread": "0.55 eV (8%)"}, "vibrations": "calculated", "desorption": {"log10_prefactor_per_second_at_400_C": 17.4, "log10_rate_constant_per_second": {"r²SCAN+rVV10": [-46.6, -32.3, -23.3], "rev-vdW-DF2": [-42.0, -28.8, -20.4], "optB88-vdW": [-41.3, -28.2, -19.9], "spread": [5.3, 4.1, 3.4]}}}, "fastest_reaction_by_r²SCAN+rVV10_at_400_C": {"equation": "MoCl₅ → MoCl₄* + Cl*", "doubts": ["Some of these results are doubtful; see the notes after them."], "sort": "scission of its Mo–Cl bond", "bader_charge_of_the_gas's_atoms_at_its_end_e": -2.19, "reaction_energy_eV": {"r²SCAN+rVV10": -7.56, "rev-vdW-DF2": -6.98, "optB88-vdW": -6.85, "spread": "0.71 eV (9%)"}, "vibrations": "calculated", "notes_on_the_results": {"doubts": ["No barrier was found on the path to its product, so its rate is an upper limit."]}}, "notes_on_the_results": {"doubts": ["The search for poses also met a reacted state (MoCl₅ → MoCl₃* + Cl* + Cl*) at about -7.7 eV in r²SCAN+rVV10, below the bound molecule and every product on the surface that is given. No path to it is given, so the molecule may be held more firmly than these values and rates suggest."]}}, "fluorinated Si₃N₄": {"cell": "1.16 nm², 95 atoms before the gas, 1×1 k-points and 570 eV", "whole_molecule": {"held_by": "1 bond between its Mo and the face's N and 2 hydrogen bonds between its Cl and the face's H", "shortest_distances_Å": {"its Mo to the face's N": 2.3, "its Cl to the face's H": 2.37}, "its_most_stretched_bond": "Mo–Cl, by 5%", "bader_charge_of_the_bound_molecule_e": -0.15, "binding_energy_eV": {"r²SCAN+rVV10": -0.99, "rev-vdW-DF2": -0.82, "optB88-vdW": -1.02, "HSE06-D3(BJ)": -1.16, "spread": "0.34 eV (34%)"}, "vibrations": "calculated", "desorption": {"log10_prefactor_per_second_at_400_C": 17.4, "log10_rate_constant_per_second": {"r²SCAN+rVV10": [9.2, 11.1, 12.2], "rev-vdW-DF2": [10.8, 12.3, 13.2], "optB88-vdW": [8.9, 10.8, 12.0], "HSE06-D3(BJ)": [7.5, 9.7, 11.1], "spread": [3.3, 2.6, 2.1]}}}, "fastest_reaction_by_r²SCAN+rVV10_at_400_C": {"equation": "N–H* + MoCl₅ → N–MoCl₄* + HCl", "sort": "exchange of its Cl with the face's N–H", "lengths_at_its_top_Å": {"N–H, parting": 1.45, "H–Cl, forming": 1.45, "Mo–N, forming": 2.02}, "reaction_energy_with_the_by_product_in_the_gas_eV": {"r²SCAN+rVV10": -0.43, "rev-vdW-DF2": -0.35, "optB88-vdW": -0.49, "HSE06-D3(BJ)": -0.73, "spread": "0.38 eV (88%)"}, "desorption_barrier_of_the_by_product_eV": {"r²SCAN+rVV10": 0.42, "rev-vdW-DF2": 0.39, "optB88-vdW": 0.45, "HSE06-D3(BJ)": 0.44, "spread": "0.06 eV (14%)"}, "vibrations": "calculated", "log10_prefactor_per_second_at_400_C": 13.1}, "other_reactions": [{"equation": "MoCl₅ → MoCl₄* + Cl*, opening one of the face's Si–N bonds", "r²SCAN+rVV10": {"reaction_energy_eV": -0.86}, "notes_on_the_results": {"doubts": ["At 400 °C its product mostly falls back."]}}, {"equation": "F* + MoCl₅ → Cl* + MoFCl₄", "doubts": ["Some of these results are doubtful; see the notes after them."], "r²SCAN+rVV10": {"reaction_energy_with_the_by_product_in_the_gas_eV": 0.48}, "notes_on_the_results": {"doubts": ["Another proposed path, which might be lower, came to nothing in DFT."]}}]}}, "inhibitor_on_the_clean_surfaces": {"Mo(110)": {"cell": "1.12 nm², 64 atoms before the gas, 3×3 k-points and 510 eV", "whole_molecule": {"held_by": "2 bonds between its S and the face's Mo", "shortest_distances_Å": {"its S to the face's Mo": 2.42}, "bader_charge_of_the_bound_molecule_e": -0.24, "binding_energy_eV": {"r²SCAN+rVV10": -2.05, "rev-vdW-DF2": -1.85, "optB88-vdW": -1.84, "spread": "0.21 eV (10%)"}, "vibrations": "calculated", "desorption": {"log10_prefactor_per_second_at_400_C": 17.8, "log10_rate_constant_per_second": {"r²SCAN+rVV10": [-0.9, 3.3, 5.9], "rev-vdW-DF2": [1.0, 4.8, 7.1], "optB88-vdW": [1.1, 4.9, 7.2], "spread": [2.0, 1.6, 1.3]}}}, "fastest_reaction_by_r²SCAN+rVV10_at_400_C": {"equation": "BuSH → C₄H₉S* + H*", "sort": "a reaction in which its S–H bond parts", "lengths_at_its_top_Å": {"S–H, parting": 1.41}, "bader_charge_of_the_gas's_atoms_at_its_end_e": -1.1, "vibrations": "calculated and estimated", "log10_prefactor_per_second_at_400_C": 12.4}, "other_reactions": [{"equation": "BuSH → SBu* + H*, by S–H scission"}, {"equation": "BuSH → C₄H₉S* + H*, by C–H scission"}]}, "fluorinated Si₃N₄": {"cell": "1.16 nm², 95 atoms before the gas, 1×1 k-points and 570 eV", "whole_molecule": {"held_by": "1 hydrogen bond between its S and the face's H", "shortest_distances_Å": {"its S to the face's H": 2.69}, "bader_charge_of_the_bound_molecule_e": 0.03, "binding_energy_eV": {"r²SCAN+rVV10": -0.7, "rev-vdW-DF2": -0.65, "optB88-vdW": -0.84, "HSE06-D3(BJ)": -0.8, "ωB97M-V": -0.78, "spread": "0.19 eV (27%)"}, "vibrations": "calculated", "desorption": {"log10_prefactor_per_second_at_400_C": 16.5, "log10_rate_constant_per_second": {"r²SCAN+rVV10": [11.1, 12.3, 13.1], "rev-vdW-DF2": [11.6, 12.7, "at once"], "optB88-vdW": [9.8, 11.3, 12.2], "HSE06-D3(BJ)": [10.2, 11.6, 12.5], "ωB97M-V": [10.4, 11.8, 12.6], "spread": [1.8, 1.4, null]}}}, "fastest_reaction_by_r²SCAN+rVV10_at_400_C": {"equation": "BuSH → SBu* + H*, by S–H scission, opening one of the face's Si–N bonds", "doubts": ["Some of these results are doubtful; see the notes after them."], "sort": "scission of its S–H bond", "lengths_at_its_top_Å": {"S–H, parting": 1.64, "N–Si, parting": 1.84, "H–N, forming": 1.32, "S–Si, forming": 2.63}, "bader_charge_of_the_gas's_atoms_at_its_end_e": -0.26, "vibrations": "calculated", "log10_prefactor_per_second_at_400_C": 11.8, "notes_on_the_results": {"doubts": ["By r²SCAN+rVV10 at 400 °C its product mostly falls back, so its rate rests on the assumed further step, and would be higher if that is quicker."]}}, "other_reactions": [{"equation": "F* + BuSH → SBu* + HF", "r²SCAN+rVV10": {"reaction_energy_with_the_by_product_in_the_gas_eV": 0.79}}]}}, "inhibitor_layers": {"Mo(110)": {"form": "a layer of C₄H₉S from BuSH, held by S–Mo bonds (BuSH → C₄H₉S* + ½ H₂)", "molecules_in_the_cell": 9, "molecules_per_nm2": 5.9, "height_Å": 7.8, "bonds_to_the_face": {"S–Mo": {"for_each_molecule": 3.0, "mean_Å": 2.52}}, "share_of_the_face_hidden_from_above": 1.0, "widest_opening_from_above_Å": 0.0, "widest_opening_with_one_missing_Å": 0.5, "energy_of_adding_the_first_eV": {"r²SCAN+rVV10": -3.02, "rev-vdW-DF2": -2.81, "optB88-vdW": -2.8, "spread": "0.22 eV (7%)"}, "loss_by_heat": {"equation": "C₄H₉S* → C₄H₉* + S*", "doubts": ["Some of these results are doubtful; see the notes after them."], "reaction_energy_eV": {"r²SCAN+rVV10": -0.21, "rev-vdW-DF2": -0.24, "optB88-vdW": -0.14, "spread": "0.10 eV (48%)"}, "vibrations": "calculated and estimated", "notes_on_the_results": {"doubts": ["By r²SCAN+rVV10 at 400 °C its product mostly falls back, so its rate of crossing is an upper limit on its decomposing by this path.", "In C₄H₉S* → C₄H₉* + S* nothing was followed to the gas. Its products were reached by no joined path, and may still lie far above their lowest places. So the molecule may decompose nearly as fast as it crosses that top.", "Its reaction energy is that of a lower form of the product, to which no way was calculated.", "The layer is crowded, in that its weakest molecule gains 0.7 eV less than a lone one in r²SCAN+rVV10. Any one molecule's loss can relieve that, so a fast loss may only thin the layer."]}}, "loss_by_H₂": {"equation": "C₄H₉S* + H₂ → BuSH + H*", "doubts": ["Some of these results are doubtful; see the notes after them."], "reaction_energy_with_the_by_product_in_the_gas_eV": {"r²SCAN+rVV10": 1.88, "rev-vdW-DF2": 1.78, "optB88-vdW": 2.0, "spread": "0.22 eV (12%)"}, "vibrations": "calculated", "log10_rate_per_molecule_per_second": {"r²SCAN+rVV10": [-10.2, -4.6, -2.1], "rev-vdW-DF2": [-7.8, -3.8, -1.6], "optB88-vdW": [-9.7, -5.4, -2.9], "spread": [2.4, 1.6, 1.3]}, "notes_on_the_results": {"doubts": ["Its saddle is that of one stage of the reaction, and wasn't joined to the reactants and the product, so a higher one may lie on the way.", "The saddle relaxes back to a split H₂, whose energy is known only in r²SCAN+rVV10. The other methods' rates shift that by their median difference in 35 like losses on this face.", "This is of H₂'s binding. No bound state of the whole molecule was found.", "The layer is crowded, in that its weakest molecule gains 0.7 eV less than a lone one in r²SCAN+rVV10. Any one molecule's loss can relieve that, so a fast loss may only thin the layer."]}}}, "fluorinated Si₃N₄": {"form": "a layer of C₄H₉S and H from BuSH, held by S–Si bonds, in which each molecule has opened one of the face's own bonds (BuSH → C₄H₉S* + H*)", "molecules_in_the_cell": 2, "molecules_per_nm2": 1.7, "height_Å": 4.8, "bonds_to_the_face": {"S–Si": {"for_each_molecule": 1.0, "mean_Å": 2.11}}, "share_of_the_face_hidden_from_above": 0.54, "widest_opening_from_above_Å": 4.5, "widest_opening_with_one_missing_Å": 7.5, "face's_protons_left_in_the_cell": {"N–H": 7}, "energy_of_adding_the_first_eV": {"r²SCAN+rVV10": -1.66, "rev-vdW-DF2": -1.41, "optB88-vdW": -1.62, "HSE06-D3(BJ)": -1.76, "ωB97M-V": -1.66, "spread": "0.35 eV (21%)"}, "notes_on_the_results": {"doubts": ["By r²SCAN+rVV10 this form wouldn't be taken up in 100 s at 100 Pa and then stay for a second, between 100 and 300 °C, so the layer may not form."]}}}, "precursor_on_a_full_layer": {"Mo(110)": {"note": "These take the layer as given, though r²SCAN+rVV10 doesn't show it to stay at 250 or 400 or 550 °C.", "cell": "1.54 nm², with 214 atoms in the slab and its layer, 2×2 k-points and a cutoff of 510 eV", "doubts": ["Some of these results are doubtful; see the notes after them."], "whole_molecule": {"held_by": "the charge that it has traded with the surface, with no bond or hydrogen bond, going by distances", "shortest_distances_Å": {"its Mo to an inhibitor's H": 2.75}, "height_of_its_Mo_above_the_undisturbed_layer's_highest_heavy_atom_Å": 2.9, "bader_charge_of_the_bound_molecule_e": -0.74, "binding_energy_eV": {"r²SCAN+rVV10": -1.75, "rev-vdW-DF2": -1.33, "optB88-vdW": -1.53, "spread": "0.42 eV (24%)"}, "vibrations": "estimated", "desorption": {"log10_prefactor_per_second_at_400_C": 16.8, "log10_rate_constant_per_second": {"r²SCAN+rVV10": [1.4, 4.8, 7.0], "rev-vdW-DF2": [5.4, 8.0, 9.6], "optB88-vdW": [3.5, 6.5, 8.4], "spread": [4.0, 3.2, 2.6]}}}, "notes_on_the_results": {"doubts": ["The whole precursor binds more strongly once it has entered between the inhibitors, which is listed as a reaction.", "The bound precursor is partly or wholly an ion, with no bond to the face or the layer. Such ions repel, so this binding holds only for about one to a cell, and doesn't show that they would fill the sites. No hybrid checked that transfer of charge, which semilocal functionals tend to overstate."]}}, "fluorinated Si₃N₄": "It wasn't calculated, since this layer isn't shown to stay at any of these temperatures, by any of the methods."}, "precursor_on_a_layer_with_one_molecule_missing": {"Mo(110)": {"note": "These take the layer as given, though r²SCAN+rVV10 doesn't show it to stay at 250 or 400 or 550 °C.", "cell": "1.54 nm², with 200 atoms in the slab and its layer, 2×2 k-points and a cutoff of 510 eV", "doubts": ["Some of these results are doubtful; see the notes after them."], "not_searched": ["The products of scission of its Mo–Cl bond didn't keep their bonds as DFT relaxed them."], "whole_molecule": {"held_by": "the charge that it has traded with the surface, with no bond or hydrogen bond, going by distances", "shortest_distances_Å": {"its Cl to an inhibitor's H": 2.59}, "height_of_its_Mo_above_the_undisturbed_layer's_highest_heavy_atom_Å": 1.5, "bader_charge_of_the_bound_molecule_e": -0.89, "binding_energy_eV": {"r²SCAN+rVV10": -2.23, "rev-vdW-DF2": -1.7, "optB88-vdW": -1.92, "spread": "0.53 eV (24%)"}, "vibrations": "estimated", "desorption": {"log10_prefactor_per_second_at_400_C": 16.8, "log10_rate_constant_per_second": {"r²SCAN+rVV10": [-3.3, 1.2, 4.1], "rev-vdW-DF2": [1.8, 5.2, 7.3], "optB88-vdW": [-0.2, 3.6, 6.0], "spread": [5.1, 4.0, 3.2]}}}, "fastest_reaction_by_r²SCAN+rVV10_at_400_C": {"doubts": ["Some of these results are doubtful; see the notes after them."], "sort": "an attack at the S that anchors the inhibitor, with a ligand going to the face's Mo", "reaction_energy_eV": {"r²SCAN+rVV10": -4.33, "rev-vdW-DF2": -4.27, "optB88-vdW": -4.29, "spread": "0.06 eV (1%)"}, "vibrations": "estimated", "log10_prefactor_per_second_at_400_C": 12.2, "notes_on_the_results": {"doubts": ["A constrained structure stands in for its transition state, so its rate is rough.", "Its top is a structure with the whole precursor held where its way in between the inhibitors was hardest in the learned potential. That top, and so the barrier, are those of getting in between the inhibitors, and not of the change in bonds.", "The surface without what leaves was built afresh from the undisturbed layer, which gave a lower form than the search's own. No path to that form was searched.", "Other bonds changed too, or an inhibitor was pushed up, and the energies include that."]}}, "notes_on_the_results": {"doubts": ["The whole precursor binds more strongly once it has entered between the inhibitors, which is listed as a reaction.", "The bound precursor is partly or wholly an ion, with no bond to the face or the layer. Such ions repel, so this binding holds only for about one to a cell, and doesn't show that they would fill the sites. No hybrid checked that transfer of charge, which semilocal functionals tend to overstate."]}}, "fluorinated Si₃N₄": "It wasn't calculated, since this layer isn't shown to stay at any of these temperatures, by any of the methods."}, "comparison": {"about": "These are calculated steps on ideal slabs, and no forecast of whether or where a film grows, even where the methods agree. A rule that we built on such steps called 22 of 50 published cases of selective deposition rightly (44%), where always saying “no selectivity” gets 25. What follows comes from the same states as the rates above. The precursor's uptake is how often an empty site gains it for at least a second. Where the bound molecule stays that long, every collision is assumed to count, less any that a calculated saddle before that state turns back. Otherwise it's the collisions times the chance of its likeliest reaction that leaves its central atom there. It has a range where a product can fall back or carry that atom off, or where the whole molecule, if it ignored its neighbours, would fill most sites but leaves within a second, as the further step that uses that state up takes a second or no time. Where r²SCAN+rVV10 has a by-product leave within that second, its calculated exit is the further step, and gives no range. By our own criterion the inhibitor stays where a lone molecule takes the layer's form within 100 s at 100 Pa, and then can't return to the gas within a second. A form that loses an H to a metal, or an acidic one to a bare metallic nitride's N or a metal's adsorbed O (whose hop to the metal is assumed), stays instead unless it's over 0.2 eV uphill in free energy, with that H adsorbed or gone as H₂ at 0.1 Pa, and always where we lack the H's energy. The layer is then taken to be complete, unless heat removes one of its molecules, or takes one over the top of a scission on a metal (other than a β hydrogen's), within a second, which may only thin it, and the precursor then has no rate. Nor has it where a form that wouldn't last crosses such a top, or loses one of two fragments other than H, sooner than it returns to the gas. Otherwise, where no form stays the surface is taken to be clean, though a few molecules may still break there, and where only another form does, whose layer wasn't calculated, the precursor has no rate. A layer is full by our own cut-off on what a further molecule gains, and a missing molecule's site is as it was before the inhibitor came. Further bonds, cross-links and reactions of a molecule's leftover ligands are left out, and only a few sorts of loss were searched. A form that has given off a by-product is assumed not to return, though on a hydroxylated oxide it might, by taking a neighbouring OH's proton.", "the_inhibitor's_fate": {"Mo(110)": {"r²SCAN+rVV10": ["thins or decomposes", "thins or decomposes", "thins or decomposes"], "rev-vdW-DF2": ["thins or decomposes", "thins or decomposes", "thins or decomposes"], "optB88-vdW": ["thins or decomposes", "thins or decomposes", "thins or decomposes"]}, "fluorinated Si₃N₄": {"r²SCAN+rVV10": ["doesn't stay by the paths that were found", "has no known fate (its layer's energies and a lone molecule's disagree)", "doesn't stay"], "rev-vdW-DF2": ["doesn't stay by the paths that were found", "doesn't stay by the paths that were found", "doesn't stay"], "optB88-vdW": ["has no known fate (its layer's energies and a lone molecule's disagree)", "doesn't stay by the paths that were found", "doesn't stay"], "HSE06-D3(BJ)": ["doesn't stay by the paths that were found", "has no known fate (its layer's energies and a lone molecule's disagree)", "doesn't stay"], "ωB97M-V": ["doesn't stay by the paths that were found", "doesn't stay by the paths that were found", "doesn't stay"]}}, "log10_of_the_precursor's_uptake_on_Mo(110)_over_that_on_fluorinated Si₃N₄": {"without the inhibitor": {"r²SCAN+rVV10": ["0.5 to 3.7", "1.3 to 3.8", "1.8 to 3.9"], "rev-vdW-DF2": ["1.5 to 4.8", "2.2 to 4.7", "2.5 to 4.6"], "optB88-vdW": ["0.2 to 3.1", "0.8 to 3.4", "1.4 to 3.5"], "spread": [1.7, 1.4, 1.1]}}, "at_400_C": {"without the inhibitor": "By r²SCAN+rVV10, on Mo(110) the precursor binds by 6.8 eV and stays, and is assumed to be taken up at every collision, which is an upper limit, as any barrier on its way in is left out. On fluorinated Si₃N₄ the precursor is taken up by reacting (N–H* + MoCl₅ → N–MoCl₄* + HCl), at about 10^0 s⁻¹, or at about 10^3 s⁻¹ if the product of another path (MoCl₅ → MoCl₄* + Cl*, opening one of the face's Si–N bonds), which can fall back, is used up at once. Its calculated uptake is at least tenfold faster on Mo(110) by r²SCAN+rVV10 and rev-vdW-DF2, but left undecided between the two by optB88-vdW. It's over 1 s⁻¹ on both by r²SCAN+rVV10 and optB88-vdW."}}, "run_times": {"about": "Measured hours of all the calculations that this pair draws on, most of which other records share. A card is a GPU.", "programs": ["dft", "dft", "PET-MAD-S 1.6.0", "simple-dftd3 1.7"], "r²SCAN+rVV10": {"core_hours": 1959.18}, "rev-vdW-DF2": {"core_hours": 301.58}, "optB88-vdW": {"core_hours": 259.74}, "HSE06-D3(BJ)": {"core_hours": 32.96, "card_hours": 0.01}, "ωB97M-V": {"core_hours": 45.24}, "searches, and other runs": {"core_hours": 683.41, "card_hours": 0.28}}}